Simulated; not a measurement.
{"formula": "Ba8Pt2AuIn", "space_group": "P2/m", "property": "orbital make-up of the electronic states", "method": {"name": "r²SCAN, with Löwdin's projections of the states", "program": "our DFT code", "known_error": "In our tests on 61 crystals, our DFT code and VASP agreed within 0.05 eV on a centre and 1 point on a share nine times in ten, but another choice of orbitals often changes a share by 10 to 60% of itself, and typically moves a centre by 0.1 eV, or by 0.3 for an early metal's d and 0.7 for a metal's p."}, "notes": ["Our DFT code projects the states on free atoms' orbitals, made orthogonal by Löwdin's method, and our own script averages over energy, so counts and shares are approximate.", "A shell's centre is the mean energy of the middle 80% of its filled states, over all its element's atoms, and its marks are the means around their 10% and 90% points. Its count includes its share of the bonds, so a formally empty shell has one too.", "Energies are from the Fermi level, and states are counted down to −12 eV, or −17 for Ba 5p, In 5s and In 5p. A shell may have gaps between its marks, so its centre is a mean and needn't be a level. Weight in a distant band can pull a mark far out, and the centre too.", "Densities of states are of both spins, and are converged to about 5%, except beside narrow peaks and in dips. Those at the Fermi level are averaged over about 0.1 eV, so beside a steep edge they take in its tail.", "The rest of the states lies in shells that aren't named, such as most elements' outer s, or in no orbital, as between the atoms. Most metals' empty p shells aren't projected on, so their neighbours' counts and shares take in part of that weight.", "The empty d shell of Ba is projected on for the shares, and not for the counts.", "The d shell of Ba is wide enough to take in part of the neighbours' states, so its weight at the Fermi level can be too high."], "structure": {"cell": {"a": 7.675, "b": 9.67, "c": 7.868, "beta": 90.65}, "sites": [["Ba", "2m", 0.2127, 0, 0.8249], ["Ba", "2n", 0.2073, 0.5, 0.837], ["Ba", "4o", 0.2665, 0.2348, 0.3056], ["Pt", "2i", 0, 0.2468, 0], ["Au", "1g", 0.5, 0, 0.5], ["In", "1h", 0.5, 0.5, 0.5]], "relaxed_in": "r²SCAN", "starting_structure": "a calculated one from the Alexandria database"}, "values": {"filled_shells": {"Ba 5p": {"electrons_per_atom": 6.0, "centre_eV": -14.49, "lower_mark_eV": -14.7, "upper_mark_eV": -14.3}, "Pt 5d": {"electrons_per_atom": 9.5, "centre_eV": -3.03, "lower_mark_eV": -3.2, "upper_mark_eV": -2.9}, "Au 5d": {"electrons_per_atom": 9.9, "centre_eV": -4.83, "lower_mark_eV": -4.9, "upper_mark_eV": -4.8}, "In 5s": {"electrons_per_atom": 1.8, "centre_eV": -5.14, "lower_mark_eV": -5.3, "upper_mark_eV": -3.0}, "In 5p": {"electrons_per_atom": 3.2, "centre_eV": -0.86, "lower_mark_eV": -3.4, "upper_mark_eV": -0.2}}, "states_at_the_fermi_level_per_eV_per_atom": 0.8, "mean_states_per_eV_per_atom_in_ranges_from_the_fermi_level": {"−1.5 to 0 eV": 0.67, "−0.3 to 0 eV": 0.56, "0 to 0.3 eV": 1.03, "0 to 1.5 eV": 1.4}, "shares_at_the_fermi_level_percent": {"Ba 5d": 63, "In 5p": 13, "Pt 5d": 1, "In 5s": 1, "the rest": 22}, "states_at_the_fermi_level_per_eV_per_atom_of_its_element": {"Ba 5d": 0.75, "Pt 5d": 0.04, "Au 5d": 0.024, "In 5s": 0.072, "In 5p": 1.28}}, "ground_state": {"method": "r²SCAN", "program": "our DFT code", "energy_above_hull_meV_per_atom": 62, "magnetic_order": "none"}, "notes_on_the_results": {"notes": ["Within 1.5 eV of the Fermi level the density of states, per eV and atom and averaged over about 0.1 eV, is highest (2.06) at +0.75 eV. Within 1.5 eV of the Fermi level it is lowest (0.10) at the lower end of that range.", "These states are calculated without spin–orbit coupling, which would split Au 5d, Ba 5p, In 5p and Pt 5d."]}, "run_times": {"this_property": ["Our DFT code, r²SCAN single point with density of states, 2 runs (12 atoms, 100 k-points, 567-point k-mesh for the density of states): 48 s to 1.9 min each on 16 vCPUs.", "Of these, the runs added for the analysis of the shells (methods run: r²SCAN) used 13 vCPU-minutes.", "Of these, the runs added for the analysis of the Fermi level (methods run: r²SCAN) used 30 vCPU-minutes.", "A calculation may also rest on runs that weren't added for it."]}}